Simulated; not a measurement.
{"formula": "Mn3Cr3O8", "space_group": "C2/m", "property": "Bader charges", "method": {"name": "r²SCAN+U (U = 1.7 eV on Mn and 1 eV on Cr), with Bader's analysis of the density", "program": "our DFT code", "known_error": "In our tests on over 100 crystals, our DFT code's and VASP's mean charges of an element differed by 0.01 e in the median, and by about 0.3 e at most, in perchlorates, where our DFT code's match a calculation with all the electrons."}, "notes": ["Sites are numbered by element in the order of the structure's list, and are given only where an element's atoms differ by 0.05 e or more.", "A Bader charge is not an oxidation state: in a salt it's usually smaller, and in an alloy it also counts how the atoms share the space.", "Our own script averages the atoms' charges, and gives any maximum of the density on a bond between two like atoms of a non-metal or metalloid to those atoms.", "The remaining notes are on the crystal's structure and ground state.", "In our tests on oxides, the gap in r²SCAN with a U missed measured ones by 0.5 eV on average, and was about as often too wide as too narrow.", "r²SCAN+U can choose the wrong magnetic order, or give one to a crystal that really has none."], "caution": "The crystal's structure or ground state is in some doubt; see the notes after the results.", "values": {"mean_charges_e": {"Mn": 1.61, "Cr": 1.85, "O": -1.3}, "charges_of_unlike_sites_e": {"Mn1": 1.8, "Mn2": 1.51}, "mean_basin_volumes_Å3": {"Mn": 10.5, "Cr": 7.8, "O": 12.2}}, "structure": {"cell": {"a": 10.538, "b": 5.945, "c": 5.922, "beta": 124.95}, "sites": [["Mn", "2a", 0, 0, 0], ["Mn", "4i", 0.3784, 0, 0.6323], ["Cr", "2c", 0, 0, 0.5], ["Cr", "4e", 0.25, 0.25, 0], ["O", "4i", 0.2319, 0, 0.7546], ["O", "4i", 0.2518, 0, 0.2224], ["O", "8j", 0.0177, 0.2212, 0.773]], "relaxed_in": "r²SCAN+U (U = 1.7 eV on Mn and 1 eV on Cr)", "starting_structure": "a calculated one from the Materials Project"}, "ground_state": {"method": "r²SCAN+U", "program": "our DFT code", "energy_above_hull_meV_per_atom": 9, "magnetic_order": "antiferromagnetic"}, "notes_on_the_results": {"notes": ["The remaining notes are on the crystal's structure and ground state.", "In rougher runs, whose k-points may differ, another magnetic order has nearly the lowest one's energy, and a gap in r²SCAN+U that is about 0.4 eV narrower.", "In its magnetic order, a distortion shifts atoms by up to 0.01 Å, which is averaged out in the structure that is given."]}, "run_times": {"this_property": ["Our DFT code, r²SCAN+U single point with Bader charges (28 atoms, 140 k-points, spin-polarised): 2.2 min on 16 vCPUs (AMD EPYC)."]}}